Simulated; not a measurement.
{"formula": "MnFeAlSi", "space_group": "Pmmm", "property": "optical response and colour of a metal", "method": {"name": "r²SCAN", "program": "dft", "known_error": "In our tests on 21 metals, its reflectance near 633 nm missed the measured one by 4 percentage points in the median, but by 19 to 28 in copper, TiN and AuAl₂, and in an earlier test by 38 in VN."}, "notes": ["The spectrum is that of independent particles, without local fields or spin–orbit coupling. The free electrons' damping isn't calculated, but taken as 0.1 eV. The transitions between bands are smeared by 0.1 eV, and their lifetimes, which would smooth peaks and dips, are left out.", "A reflectance is a flat surface's at normal incidence, and the colour is that of its mirror reflection in daylight. They and ε are means over polarisations. The film is free-standing and has that mean ε, and the sunlight is AM1.5G. The sphere is far smaller than the wavelength, and a value for a range is a mean over photon energy.", "These are the figures of the magnetic order that is given, and can change much with that order. The plasma energy and colour can be far off if the moments are false.", "The lowest plasmon is taken as the first energy at which ε₁ rises through zero with an ε₂ under 2, or under 5 if that zero is sharp. The strongest peak of energy loss can lie far higher. Over 8 eV ε₁ often grazes zero, so the plasmon can be many eV wide, and another zero could have counted. Its energy hasn't been tested against measurement.", "The remaining notes are on the crystal's structure and ground state.", "r²SCAN puts the magnetic metals Cr, Fe and Co too low in energy beside many of their compounds, so one that has been made can seem unstable, most of all where that element is among its competing phases.", "r²SCAN can give a metal moments that are too large, or that the real one lacks, and can choose the wrong order."], "caution": "The crystal's structure or ground state is in some doubt; see the notes after the results.", "values": {"unscreened_plasma_energy_of_free_electrons_eV": 3.32, "least_unscreened_plasma_energy_over_polarisations_eV": 3.06, "polarisation_of_plasmon_and_onset": "along c", "lowest_plasmon_eV": 19.16, "interband_onset_eV": null, "reflectance_percent": {"450 nm": 49, "550 nm": 51, "633 nm": 51, "650 nm": 51}, "permittivity_at_633_nm": {"ε1": 4.6, "ε2": 21}, "interband_ε2": {"0.5 eV": 54, "0.75 eV": 34, "1 eV": 29, "1.25 eV": 26, "1.5 eV": 24, "2 eV": 21, "3 eV": 16, "5 eV": 11}, "colour_CIELAB": {"L*": 77, "a*": -1, "b*": 2, "C*": 2}, "sunlight_absorbed_by_an_opaque_piece_percent": 46, "daylight_through_a_10_nm_film_percent": 21, "width_of_hyperbolic_range_eV": 0.0, "absorption_of_a_small_sphere_in_water_um2_per_um3": {"400 to 700 nm": 12, "700 to 1350 nm": 5.1}, "mean_interband_ε2_from_800_to_2500_nm": 31}, "structure": {"cell": {"a": 3.629, "b": 3.634, "c": 3.74}, "sites": [["Mn", "1a", 0, 0, 0], ["Fe", "1g", 0, 0.5, 0.5], ["Al", "1d", 0.5, 0, 0.5], ["Si", "1f", 0.5, 0.5, 0]], "relaxed_in": "r²SCAN", "starting_structure": "a calculated one from the Alexandria database"}, "ground_state": {"method": "r²SCAN", "program": "dft", "energy_above_hull_meV_per_atom": 46, "magnetic_order": "antiferromagnetic"}, "notes_on_the_results": {"notes": ["The free electrons' plasma energy is 3.32 eV (3.1 along a, 3.3 along b and 3.5 along c). The plasmon is given for light polarised along c, where the crystal conducts best. That polarisation's ε₁ first rises through zero at 0.87 eV, but with an ε₂ of 25 that is too damped to count as a plasmon. The lowest zero that is sharp, or has little loss, is the plasmon at 19.16 eV.", "Up to 8 eV, the mean ε₂ of the transitions between bands has a local peak of 12 at 5.7 eV. For light polarised along c, the ε₂ of the transitions between bands is already over 1 at 0.3 eV, the lowest energy that is looked at, so no onset is given. A clear window, in which it stays under 1 just above the plasmon, is looked for only where the plasmon lies under 5 eV.", "At 633 nm, by axis, ε is −1.4 + 30i along a, 6.7 + 16i along b and 8.3 + 19i along c. Depending on the polarisation, it reflects 61% along a, 45% along b and 48% along c, a contrast of 16 points.", "The absorption of a small sphere of it in water has no strong, clear peak between 0.5 and 5 eV, but rises to 36 μm² per μm³ by 5 eV. The sphere's plasmon needs ε₁ near −3.5 and a small ε₂.", "From 5.06 eV to 6.16 eV, ε₁ is negative for one polarisation and positive for another, and that is the widest of several such stretches. But to count as hyperbolic it has to be larger in size than ε₂ in both, and no such range is 0.05 eV wide. Within that stretch it comes nearest at 5.73 eV, where ε is −1.9 + 11i along a, 1.5 + 12i along b and 2.4 + 13i along c.", "The remaining notes are on the crystal's structure and ground state.", "The crystal's relaxation moved far from the starting structure."]}, "run_times": {"this_property": ["r²SCAN single point with independent-particle optics (8 atoms, 2,288 k-points, 1,144-point k-mesh for the optics, 93 bands, k·p interpolation between the k-points, spin-polarised): 53 s on 16 vCPUs (Intel Xeon)."]}}